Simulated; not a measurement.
{"formula": "Rb2ReI4Br2", "space_group": "C2/m", "property": "band gap", "method": {"name": "HSE06, without phonons or spin–orbit coupling", "program": "dft", "known_error": "In our one test on a magnet of a 4d or 5d metal HSE06's gap was about 2 eV wider than the measured one, and in 44 magnetic insulators of 3d metals it missed by 0.7 eV on average."}, "notes": ["Whether the gap is direct is judged in the zone of the magnetic cell, which is twice as large as the crystal's primitive cell and folds its bands.", "Spin–orbit coupling, which is left out, may change this gap.", "The remaining notes are on the crystal's structure and ground state.", "The magnetic orders were compared without spin–orbit coupling, which is strong on Re, and can change which is lowest.", "r²SCAN+rVV10 can choose the wrong magnetic order, or give one to a crystal that really has none."], "values": {"band_gap_eV": 2.27, "gap_type": "direct", "least_direct_gap_eV": 2.27, "band_gap_with_spin_orbit_eV": null}, "structure": {"cell": {"a": 11.169, "b": 11.42, "c": 7.639, "beta": 137.14}, "sites": [["Rb", "4h", 0, 0.2272, 0.5], ["Re", "2a", 0, 0, 0], ["I", "4g", 0, 0.2399, 0], ["I", "4i", 0.2809, 0, 0.0768], ["Br", "4i", 0.2076, 0, 0.4794]], "relaxed_in": "r²SCAN+rVV10", "starting_structure": "a calculated one from the Alexandria database"}, "ground_state": {"method": "r²SCAN+rVV10", "program": "dft", "energy_above_hull_meV_per_atom": 2, "band_gap_eV": 1.51, "band_gap_with_spin_orbit_eV": 1.3, "magnetic_order": "antiferromagnetic"}, "notes_on_the_results": {"notes": ["HSE06 with spin–orbit coupling isn't set up here for magnets. The change that the coupling makes in r²SCAN+rVV10 would leave a gap of 2.07 eV, but what it does to this partly filled shell there needn't hold in HSE06."]}, "run_times": {"this_property": ["HSE06 single point with band energies (18 atoms, 12 k-points, bands at 7 k-points, spin-polarised): 66 s on 32 vCPUs (Intel Xeon)."]}}